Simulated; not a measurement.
{"formula": "Cr3FeRh12", "space_group": "P4/mmm", "property": "relaxed structure and formation energy", "method": {"name": "r²SCAN", "program": "dft", "known_error": "On magnetic metals in our tests, it missed measured formation enthalpies by 0.08 eV per atom and volumes by 2% on average. Its competing phases and elements may have used any of our builds. Put on one zero, their energies agreed within 0.13 meV per atom in nine of ten, but about one magnetic run in fifty ended in another state."}, "notes": ["A learned potential took the relaxation's first steps, and DFT finished it. No distortion of lower symmetry was looked for, except any that an order of spins or orbitals brings, so the crystal may be unstable against one.", "The hull is built from a list of measured and predicted phases of these elements, in the same method. Most of those were relaxed by a learned potential and then loosely by DFT, which in a few left the potential's cell as it was.", "In our tests the cohesive energies of 22 transition metals missed by 0.4 eV per atom on average, and a compound carries its elements' errors in proportion.", "The states at the Fermi level are averaged over about 0.1 eV.", "A label such as Cr1 counts that element's sites, in the structure's order.", "The formation energy is relative to antiferromagnetic bcc Cr, ferromagnetic bcc Fe and fcc Rh.", "Our list of phases has no other structure of this formula, so none was compared.", "r²SCAN puts the magnetic metals Cr, Fe and Co too low in energy beside many of their compounds, so one that has been made can seem unstable, most of all where that element is among its competing phases. In our tests, the formation energies of CoSb, Co₂P, Zr₂Co, HfCo₂, FeGe, FeSi and Cr₃Si lay about 0.1 to 0.2 eV per atom above measured ones, but those of Pt's alloys with Cr or Fe (CrPt₃, FePt, FePt₃ and Fe₃Pt) lay about as far below.", "r²SCAN can give a metal moments that are too large, or that the real one lacks, and can choose the wrong order."], "structure": {"cell": {"a": 3.783, "c": 15.139}, "sites": [["Cr", "1a", 0, 0, 0], ["Cr", "2g", 0, 0, 0.2492], ["Fe", "1b", 0, 0, 0.5], ["Rh", "1c", 0.5, 0.5, 0], ["Rh", "1d", 0.5, 0.5, 0.5], ["Rh", "2h", 0.5, 0.5, 0.2506], ["Rh", "4i", 0, 0.5, 0.1255], ["Rh", "4i", 0, 0.5, 0.3751]], "relaxed_in": "r²SCAN", "before_relaxation": {"source": "a calculated one from the Alexandria database", "space_group": "P4/mmm", "cell": {"a": 3.797, "c": 15.2}, "sites": [["Cr", "1a", 0, 0, 0], ["Cr", "2g", 0, 0, 0.2515], ["Fe", "1b", 0, 0, 0.5], ["Rh", "1c", 0.5, 0.5, 0], ["Rh", "1d", 0.5, 0.5, 0.5], ["Rh", "2h", 0.5, 0.5, 0.2491], ["Rh", "4i", 0, 0.5, 0.125], ["Rh", "4i", 0, 0.5, 0.3736]]}}, "values": {"formation_energy_eV_per_atom": -0.139, "energy_above_hull_meV_per_atom": 7, "cohesive_energy_eV_per_atom": 5.16, "band_gap_eV": 0.0, "states_at_fermi_level_per_eV_per_atom": 0.91, "unenhanced_sommerfeld_coefficient_mJ_per_K2_per_mol_of_atoms": 2.14, "density_g_per_cm3": 11.09, "volume_Å3_per_atom": 13.54, "magnetic_order": "ferrimagnetic", "kind_of_order_is_decided_in_this_method": true, "net_moment_μB_per_formula_unit": 1.54, "dimensions_of_bonding": 3, "is_polar": false, "nearest_neighbours_Å": {"Cr–Rh": 2.66, "Fe–Rh": 2.67, "Rh–Rh": 2.67}, "neighbours": {"Cr1 and Cr2": "12 Rh at 2.66 to 2.69 Å [cuboctahedron]", "Fe": "12 Rh at 2.67 Å [cuboctahedron]", "Rh1, Rh3 and Rh4": "4 Cr at 2.66 to 2.68 Å and 8 Rh at 2.67 to 2.68 Å [cuboctahedron]", "Rh2": "8 Rh at 2.67 Å and 4 Fe at 2.67 Å [cuboctahedron]", "Rh5": "8 Rh at 2.67 Å, 2 Fe at 2.67 Å and 2 Cr at 2.69 Å [cuboctahedron]"}, "shortest_distances_of_other_pairs_Å": {"Cr–Cr": 3.77, "Fe–Fe": 3.78, "Cr–Fe": 3.8}, "lowest_mixture_of_other_formulas": [{"formula": "CrRh3", "space_group": "Pm-3m", "share_of_atoms": 0.75, "formation_energy_eV_per_atom": -0.155, "structure_is_from": "the Materials Project"}, {"formula": "FeRh7", "space_group": "Fm-3m", "share_of_atoms": 0.167, "formation_energy_eV_per_atom": -0.065, "structure_is_from": "Alexandria"}, {"formula": "FeRh", "space_group": "Pm-3m", "share_of_atoms": 0.083, "formation_energy_eV_per_atom": -0.235, "structure_is_from": "the Materials Project"}], "energy_above_that_mixture_meV_per_atom": 7}, "run_times": {"relaxation_and_ground_state": ["The learned potential PET-OMat, first guess at the structure, which DFT may not use (16 atoms): 13 s on 4 vCPUs (AMD EPYC).", "r²SCAN single point (16 atoms, 50 k-points, spin-polarised): 68 s on 4 vCPUs (Intel Xeon).", "r²SCAN single point (16 atoms, 256 k-points, spin-polarised, light settings): 41 s on 16 vCPUs (Intel Xeon).", "r²SCAN relaxation, 3 runs (16 atoms, spin-polarised): from 22 s (196 k-points, 5 steps) to 67 s (972 k-points, 4 steps) on 16 vCPUs (Intel Xeon), summing to 1.9 min.", "r²SCAN single point (16 atoms, 256 k-points, light settings): 20 s on 4 vCPUs (Intel Xeon).", "r²SCAN single point, 15 runs (spin-polarised): from 9 s (16 atoms, 256 k-points, light settings) to 74 s (32 atoms, 128 k-points, light settings) on 16 vCPUs, summing to 7.8 min.", "r²SCAN single point with band energies (16 atoms, 972 k-points, bands at 111 k-points, spin-polarised): 63 s on 16 vCPUs (Intel Xeon).", "Together these used 3.2 vCPU-hours."]}}